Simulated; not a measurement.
{"formula": "MnAl2I2Cl6", "space_group": "C2/m", "property": "magnetic ground state among collinear orders", "method": {"name": "r²SCAN+U+rVV10 (U = 1.7 eV on Mn)", "program": "dft", "known_error": "On oxides and halides with a U in our tests, it told rightly whether a magnet has a net moment or is an antiferromagnet in 158 of 184, missed measured ordered moments by 0.3 μB on average, and gave an order to 10 of 11 that really have none. Its competing phases and elements may have used any of our builds. Put on one zero, their energies agreed within 0.13 meV per atom in nine of ten, but about one magnetic run in fifty ended in another state."}, "notes": ["The moments are spins alone, and a site's is that within a sphere whose radius is about 0.4 of its atom's shortest bond.", "The values with spin–orbit coupling rest on a further run, with no atom moved and the spins started along c. All the others leave it out.", "In our tests on five chlorides and bromides, the gap in r²SCAN with a U was up to 1.5 eV too narrow.", "With spin–orbit coupling a gap in r²SCAN+U+rVV10 is usually too narrow, so it needn't be nearer the real one than the gap without."], "caution": "Some of these results are doubtful; see the notes after them.", "structure": {"cell": {"a": 12.309, "b": 8.647, "c": 6.562, "beta": 99.09}, "sites": [["Mn", "2a", 0, 0, 0], ["Al", "4i", 0.1889, 0, 0.6912], ["I", "4i", 0.2, 0, 0.3076], ["Cl", "4i", 0.3533, 0, 0.8386], ["Cl", "8j", 0.0919, 0.1914, 0.7845]], "relaxed_in": "r²SCAN+U+rVV10 (U = 1.7 eV on Mn)", "starting_structure": "a calculated one from the Open Quantum Materials Database"}, "values": {"magnetic_order": "antiferromagnetic", "kind_of_order_is_decided_in_this_method": true, "net_moment_μB_per_formula_unit": 0.0, "site_moments_μB": {"Mn": [4.5, -4.5]}, "with_spin_orbit": {"sizes_of_spin_moments_μB": {"Mn": 4.49}}, "without_it_on_the_same_k_points": {"sizes_of_spin_moments_μB": {"Mn": 4.5}}, "list_of_orders": [{"order": "the ground state's order (spins opposed in all of the Mn–Mn pairs at 6.56 Å and all at 7.52 Å)", "energy_meV_per_magnetic_atom": -0.7}, {"order": "spins opposed in all of the Mn–Mn pairs at 6.56 Å and half at 7.52 Å", "energy_meV_per_magnetic_atom": -0.5}, {"order": "spins opposed in none of the Mn–Mn pairs at 6.56 Å and all at 7.52 Å", "energy_meV_per_magnetic_atom": -0.5}, {"order": "spins opposed in all of the Mn–Mn pairs at 6.56 Å and none at 7.52 Å", "energy_meV_per_magnetic_atom": -0.3}, {"order": "parallel spins", "energy_meV_per_magnetic_atom": 0}]}, "ground_state": {"method": "r²SCAN+U+rVV10", "program": "dft", "energy_above_hull_meV_per_atom": 71}, "notes_on_the_results": {"notes": ["By their coarse meshes of k-points, the list's energies can be several meV off.", "The lowest orders that were compared lie within 1 meV per magnetic atom of each other, so in this method the crystal would order only below about 10 K, if at all, unless other pairs of spins couple more strongly.", "The crystal's relaxation moved far from the starting structure.", "Spins are opposed in all of the Mn–Mn pairs at 6.56 Å and in all at 7.52 Å. With its spins parallel, the net moment is 5.00 μB per formula unit, which counts the spin outside the spheres too.", "This is the lowest state found from ten collinear starts. The list's distances and energies, per Mn, are from rougher runs with fewer k-points, on the structure relaxed from parallel spins. With the full k-points, and relaxed only where that promised a gain, this state lies 0.7 meV per Mn below parallel spins. Relaxing this order promised next to no gain, so its structure is the one to which the parallel start relaxed. The list leaves out further states, from −0.2 up."]}}